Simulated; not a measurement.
{"material": "amorphous SiO₂/largely crystalline HfO₂ with an oxide layer of 50% Nb and 50% Tl", "family": "dipole layers between amorphous silica and largely crystalline hafnia", "design": {"dopant": "Nb", "codopant": "Tl", "share": 50}, "added_cations_1e14_per_cm2": {"Nb": 3.63, "Tl": 3.63}, "method": "Learned potentials made this structure. NEP89 quenched the two films, and PET-MAD relaxed them, and then, with every mass set to 25 u, melted the middle of the stack at 5000 K, held it at 3200 K for 4.5 ps, cooled it to 1400 K in 9 ps and then to 100 K, and relaxed it. r²SCAN at 500 eV (PAW, Γ point, dipole correction) then relaxed it for up to 12 steps, towards 0.12 eV/Å. Atoms tagged 0 stayed where the potentials put them, and those tagged 2 moved as one body. The undoped stacks' and crystalline oxides' values were calculated beforehand in the DFT code, with the same PAW files. A threshold shift is the vacuum step of a blank, which is the same stack with a layer of HfO₂, less this stack's.", "check_against_measurements": "This method missed its check: for six elements, differences between mean shifts were 0.32 V off, where 0.25 was allowed and predicting no change gives 0.44. That supports a large change's direction, and not its size. The other quantities are unchecked. No measured shift was compared for Nb. No measured shift was compared for Tl.", "limits": "There is no silicon channel, gate metal or fixed charge, and the layer was put at the interface by hand. The potentials have no explicit long-range electrostatics. PET-MAD's energies favour large dipoles more than r²SCAN's do, so it probably exaggerates differences between layers. The slab's free faces can set its gap. The melt's height is fixed by an assumed volume for each oxide, which the added thickness mostly repeats.", "note": "This is one small glass. Its step scatters from glass to glass by 0.6 to 1.2 V, depending on the layer, so only the mean of many is a prediction. A state's shares are as the DFT code divides it among the atoms, and another division would give other shares.", "zero_of_the_shifts": "The blank only adds HfO₂ to HfO₂, which should shift nothing, yet its vacuum step lies 0.26 ± 0.05 V from that of the stack with no layer, for an unknown cause. So the zero of these shifts is unsure by about that much, and those from the blank were mostly more negative than the measured ones.", "threshold_shift_of_all_cells_V": {"mean": -0.577, "standard_error": 0.077, "cells": 125, "mean_from_the_stack_with_no_layer": -0.313}, "r2SCAN": {"vacuum_step_hafnia_less_silica_eV": 0.201, "slab_gap_eV": 3.504, "highest_filled_state_shares": {"Si": 0.02, "O": 0.59, "Hf": 0.0, "Nb": 0.03, "Tl": 0.36}, "lowest_empty_state_shares": {"Si": 0.01, "O": 0.33, "Hf": 0.01, "Nb": 0.64, "Tl": 0.01}, "threshold_shift_V": -2.175, "largest_force_left_eV_per_angstrom": 0.081, "dopants": {"Nb": {"effective_coordination_number": 4.34, "oxygen_bond_angstrom": 1.893, "share_of_its_oxygens_on_Si": 0.25, "share_of_its_oxygens_on_Hf": 0.5}, "Tl": {"effective_coordination_number": 3.8, "oxygen_bond_angstrom": 2.663, "share_of_its_oxygens_on_Si": 0.47, "share_of_its_oxygens_on_Hf": 0.47}}, "Si_O_Si_bridges": 45, "oxygens_on_one_Si": 6, "O_O_bonds": 0}, "structure_from_the_learned_potentials": {"cell_angstrom": [10.5, 10.5, 29.0], "elements": "Si Si O O O Si O Si Si O O Si O O Si O O O O O O Si O O Si Si Si Si O O O Si O O O O Si O Si O O O O O Si O O O Si O O Si O Si O O Si O O O Si O Si O O O O O Si O Si O O O O Hf O Hf O Hf O O Hf O Hf Hf O O Hf O O O Hf O Hf O Hf O O O Hf O Hf O Hf Hf O Hf O O O O O O O O O O O O Hf O O O O Hf Hf O O Hf O O O Hf Hf Hf O Hf O O Hf O O O O Nb Tl Nb O O O O O Tl Tl O Tl Nb O O O O Nb O", "tags": "01101100010001111011011010111101100111011111110010010011101000001100010021211111222212222112121221111122111221211121212122121212122221222111221111111111111111111111", "positions_angstrom": [[5.265, 9.789, 6.088], [7.558, 5.765, 9.114], [0.878, 5.773, 13.026], [4.364, 3.748, 6.493], [8.647, 5.293, 10.212], [0.859, 4.162, 12.758], [2.082, 4.79, 7.143], [4.171, 7.804, 8.101], [0.012, 1.104, 6.815], [3.639, 9.544, 11.768], [4.382, 6.175, 7.82], [0.307, 8.926, 5.823], [2.952, 1.602, 7.298], [0.171, 9.777, 14.198], [8.479, 9.022, 10.91], [7.327, 3.07, 13.516], [4.276, 3.934, 10.265], [5.263, 8.869, 7.465], [10.416, 3.879, 11.433], [7.278, 9.96, 10.456], [6.665, 4.502, 8.613], [4.003, 8.035, 11.273], [1.774, 2.917, 9.05], [0.81, 10.486, 5.926], [0.332, 9.733, 12.606], [8.231, 9.89, 6.06], [1.318, 6.796, 11.845], [6.728, 6.88, 11.61], [2.357, 3.846, 12.239], [1.412, 0.359, 12.108], [0.596, 0.721, 8.313], [6.481, 3.885, 12.419], [0.431, 3.377, 14.088], [3.448, 6.298, 5.452], [4.139, 8.991, 5.162], [8.05, 7.759, 11.856], [2.832, 0.376, 11.347], [6.62, 3.197, 10.883], [2.056, 1.378, 8.631], [2.927, 6.922, 11.737], [9.292, 8.361, 9.634], [0.805, 8.269, 12.144], [6.554, 6.686, 9.986], [4.904, 3.728, 12.794], [10.208, 4.927, 10.186], [7.413, 7.549, 18.214], [1.498, 8.148, 5.032], [10.365, 4.466, 8.62], [0.54, 2.986, 15.703], [6.758, 9.815, 5.401], [2.825, 8.132, 7.243], [5.701, 3.533, 9.537], [8.307, 6.558, 7.912], [2.994, 7.885, 5.635], [4.037, 8.062, 9.665], [2.712, 0.426, 9.731], [3.765, 3.328, 11.722], [8.932, 0.849, 6.452], [9.483, 10.003, 11.764], [9.318, 9.075, 5.134], [3.603, 5.219, 6.713], [0.397, 2.699, 6.704], [4.455, 2.186, 7.099], [5.073, 0.924, 6.262], [3.667, 1.704, 11.709], [0.712, 6.179, 10.459], [5.297, 2.321, 8.498], [10.45, 8.149, 7.242], [1.056, 3.74, 7.813], [5.377, 7.666, 12.017], [9.045, 8.014, 8.071], [8.076, 9.159, 7.493], [2.144, 5.817, 23.908], [7.136, 9.371, 13.96], [9.139, 5.816, 23.905], [9.128, 8.793, 18.656], [3.883, 2.326, 18.191], [3.894, 6.156, 19.796], [0.33, 4.882, 18.403], [7.401, 0.97, 19.842], [9.132, 3.007, 23.964], [2.138, 0.566, 23.914], [0.39, 1.858, 23.542], [0.394, 0.604, 21.959], [9.236, 3.48, 18.64], [9.146, 9.696, 22.445], [9.144, 0.568, 23.916], [0.39, 3.331, 22.156], [3.891, 7.106, 23.54], [1.978, 9.067, 16.412], [2.159, 7.269, 20.053], [5.641, 8.256, 23.968], [7.375, 6.145, 19.862], [5.637, 0.566, 23.901], [2.174, 8.758, 18.599], [7.399, 0.599, 21.958], [2.142, 4.444, 22.437], [9.048, 4.714, 20.298], [2.168, 4.752, 20.26], [3.896, 4.835, 18.262], [5.593, 3.468, 18.482], [5.597, 9.995, 20.29], [9.137, 4.442, 22.439], [7.377, 5.853, 21.958], [0.381, 6.218, 19.848], [3.888, 0.935, 19.842], [2.198, 2.059, 20.074], [5.634, 4.446, 22.441], [2.144, 3.008, 23.965], [0.586, 10.247, 18.219], [2.141, 8.258, 23.966], [5.995, 3.298, 16.329], [2.133, 9.982, 20.287], [5.698, 4.711, 20.19], [7.396, 8.577, 22.156], [0.428, 2.375, 18.392], [5.636, 5.814, 23.919], [9.174, 2.013, 20.111], [3.879, 0.597, 21.953], [7.572, 1.08, 15.517], [5.642, 9.688, 22.437], [5.634, 3.006, 23.965], [3.87, 7.597, 18.246], [3.892, 8.573, 22.148], [9.248, 9.987, 20.266], [3.886, 1.857, 23.534], [2.133, 3.569, 18.532], [3.888, 3.321, 22.14], [5.648, 7.273, 20.017], [7.39, 7.106, 23.542], [0.394, 8.577, 22.146], [0.396, 5.854, 21.953], [7.384, 3.326, 22.146], [0.467, 0.953, 19.866], [0.394, 7.11, 23.536], [2.143, 9.694, 22.439], [3.896, 5.85, 21.956], [5.581, 8.815, 18.575], [7.455, 2.436, 18.319], [8.171, 7.707, 15.718], [7.387, 1.86, 23.536], [9.146, 8.256, 23.968], [5.63, 2.035, 19.988], [0.357, 7.71, 18.348], [9.279, 9.687, 16.638], [0.532, 10.124, 16.078], [6.208, 0.464, 12.526], [7.423, 9.562, 15.679], [8.022, 4.894, 15.353], [1.731, 3.753, 16.443], [7.384, 10.063, 18.433], [5.627, 6.336, 16.138], [5.782, 9.264, 16.497], [8.381, 1.373, 9.554], [3.206, 6.197, 15.832], [6.832, 5.457, 12.366], [4.11, 0.849, 15.992], [7.34, 6.232, 16.473], [7.505, 4.98, 18.136], [3.877, 10.112, 18.326], [1.013, 1.398, 15.726], [9.085, 7.273, 20.092], [7.571, 2.976, 15.474], [9.494, 3.051, 16.32]]}, "structure_after_r2SCAN": {"cell_angstrom": [10.5, 10.5, 29.0], "elements": "Si Si O O O Si O Si Si O O Si O O Si O O O O O O Si O O Si Si Si Si O O O Si O O O O Si O Si O O O O O Si O O O Si O O Si O Si O O Si O O O Si O Si O O O O O Si O Si O O O O Hf O Hf O Hf O O Hf O Hf Hf O O Hf O O O Hf O Hf O Hf O O O Hf O Hf O Hf Hf O Hf O O O O O O O O O O O O Hf O O O O Hf Hf O O Hf O O O Hf Hf Hf O Hf O O Hf O O O O Nb Tl Nb O O O O O Tl Tl O Tl Nb O O O O Nb O", "tags": "01101100010001111011011010111101100111011111110010010011101000001100010021211111222212222112121221111122111221211121212122121212122221222111221111111111111111111111", "positions_angstrom": [[5.265, 9.789, 6.088], [7.552, 5.769, 9.113], [0.8, 5.881, 12.956], [4.364, 3.748, 6.493], [8.646, 5.311, 10.209], [0.902, 4.274, 12.688], [2.082, 4.79, 7.143], [4.171, 7.804, 8.101], [0.012, 1.104, 6.815], [3.599, 9.604, 11.76], [4.382, 6.175, 7.82], [0.307, 8.926, 5.823], [2.952, 1.602, 7.298], [0.212, 9.879, 14.042], [8.43, 9.048, 10.852], [7.424, 3.066, 13.424], [4.301, 3.977, 10.236], [5.263, 8.869, 7.465], [10.466, 3.913, 11.381], [7.242, 9.954, 10.316], [6.665, 4.502, 8.613], [3.973, 8.094, 11.267], [1.777, 2.916, 9.046], [0.81, 10.486, 5.926], [0.288, 9.818, 12.459], [8.231, 9.89, 6.06], [1.277, 6.881, 11.772], [6.702, 6.911, 11.585], [2.422, 4.087, 12.167], [1.337, 0.446, 11.923], [0.596, 0.721, 8.313], [6.521, 3.898, 12.402], [0.546, 3.425, 13.978], [3.448, 6.298, 5.452], [4.139, 8.991, 5.162], [8.019, 7.799, 11.819], [2.809, 0.437, 11.299], [6.645, 3.221, 10.856], [2.056, 1.378, 8.631], [2.888, 6.998, 11.726], [9.29, 8.353, 9.624], [0.749, 8.36, 11.972], [6.536, 6.697, 9.961], [4.942, 3.724, 12.77], [10.213, 4.966, 10.163], [7.753, 7.711, 17.854], [1.498, 8.148, 5.032], [10.365, 4.466, 8.62], [0.767, 3.094, 15.588], [6.758, 9.815, 5.401], [2.825, 8.132, 7.243], [5.711, 3.536, 9.528], [8.307, 6.558, 7.912], [2.994, 7.885, 5.635], [4.023, 8.094, 9.656], [2.783, 0.43, 9.678], [3.774, 3.412, 11.702], [8.932, 0.849, 6.452], [9.425, 10.091, 11.641], [9.318, 9.075, 5.134], [3.603, 5.219, 6.713], [0.397, 2.699, 6.704], [4.455, 2.186, 7.099], [5.073, 0.924, 6.262], [3.545, 1.808, 11.691], [0.713, 6.225, 10.385], [5.297, 2.321, 8.498], [10.45, 8.149, 7.242], [1.056, 3.74, 7.813], [5.357, 7.714, 11.989], [9.045, 8.014, 8.071], [8.076, 9.159, 7.493], [2.45, 6.097, 23.654], [7.349, 9.76, 13.645], [9.446, 6.097, 23.651], [9.428, 8.991, 18.444], [4.165, 2.531, 17.954], [4.209, 6.389, 19.544], [0.646, 5.086, 18.159], [7.705, 1.187, 19.586], [9.439, 3.287, 23.71], [2.445, 0.846, 23.66], [0.697, 2.138, 23.288], [0.701, 0.885, 21.705], [9.533, 3.696, 18.41], [9.452, 9.976, 22.191], [9.451, 0.848, 23.662], [0.696, 3.611, 21.902], [4.198, 7.386, 23.286], [2.23, 9.237, 16.17], [2.48, 7.514, 19.822], [5.947, 8.536, 23.714], [7.68, 6.366, 19.586], [5.943, 0.846, 23.647], [2.479, 8.962, 18.367], [7.706, 0.879, 21.704], [2.449, 4.724, 22.183], [9.357, 4.976, 20.036], [2.466, 5.009, 20.012], [4.182, 5.043, 18.027], [5.883, 3.685, 18.247], [5.898, 10.251, 20.02], [9.443, 4.722, 22.185], [7.684, 6.133, 21.704], [0.695, 6.434, 19.6], [4.186, 1.168, 19.592], [2.491, 2.298, 19.845], [5.941, 4.726, 22.187], [2.45, 3.289, 23.711], [0.746, 10.424, 17.967], [2.448, 8.539, 23.712], [6.176, 3.288, 16.122], [2.415, 10.235, 20.009], [5.992, 4.97, 19.943], [7.702, 8.857, 21.902], [0.73, 2.571, 18.158], [5.943, 6.094, 23.665], [9.461, 2.261, 19.877], [4.186, 0.877, 21.699], [8.11, 1.178, 15.397], [5.949, 9.968, 22.183], [5.94, 3.287, 23.711], [4.159, 7.81, 17.982], [4.199, 8.853, 21.894], [9.539, 10.247, 20.033], [4.193, 2.137, 23.28], [2.432, 3.772, 18.319], [4.195, 3.601, 21.886], [5.98, 7.528, 19.713], [7.697, 7.386, 23.288], [0.701, 8.857, 21.892], [0.702, 6.134, 21.699], [7.69, 3.607, 21.892], [0.745, 1.176, 19.625], [0.701, 7.39, 23.282], [2.45, 9.975, 22.185], [4.202, 6.13, 21.703], [5.876, 9.058, 18.297], [7.765, 2.621, 18.03], [8.18, 7.786, 15.148], [7.693, 2.14, 23.282], [9.453, 8.537, 23.714], [5.938, 2.28, 19.734], [0.678, 7.901, 18.127], [9.52, 9.502, 16.374], [0.723, 10.205, 15.903], [6.106, 0.565, 12.262], [7.689, 9.682, 15.364], [8.202, 4.947, 15.134], [2.026, 3.86, 16.21], [7.698, 10.246, 18.201], [5.821, 6.349, 15.96], [6.062, 9.486, 16.224], [8.481, 1.443, 9.674], [3.395, 6.359, 15.664], [6.806, 5.487, 12.334], [4.264, 1.134, 15.751], [7.553, 6.371, 16.178], [7.749, 5.145, 17.891], [4.171, 10.328, 18.073], [1.165, 1.494, 15.572], [9.371, 7.51, 19.85], [7.818, 3.033, 15.386], [9.755, 3.283, 16.221]]}, "run_times": ["melt and quench of 2 cells with the learned potential PET-MAD, 64 runs (164 atoms): 2,164 to 11,485 s each on 4 vCPUs (AMD EPYC, Intel Xeon).", "r²SCAN relaxation, 126 runs (164 atoms): 118 to 1,470 s each on 16 vCPUs (AMD EPYC, Intel Xeon).", "HSE06 single point, 4 runs (164 atoms): 446 to 1,003 s each on 16 vCPUs (AMD EPYC, Intel Xeon)."]}